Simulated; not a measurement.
{"formula": "Mg3ZnO4", "space_group": "Cmmm", "property": "surface energy and band edges", "of": {"face": "(2 0 1)", "termination": "Mg3ZnO4, with Mg3ZnO4 at 2.11 Å beneath it as cut"}, "method": {"name": "r²SCAN on a slab, with HSE06 for the band edges that are marked so", "program": "dft", "known_error": "In our tests on ten faces, ionisation energies were on average 0.4 eV off in HSE06 and 0.8 in r²SCAN, and up to 1.1 and 1.7 too low (MgO), and seven faces' affinities 0.3 and 0.4 eV off on average, and up to 0.9 and 1.2; the surface energy is untested."}, "notes": ["The band edges are the crystal's own, and leave out the face's states in the gap.", "The cut breaks 16.8 Mg–O (2.09 to 2.11 Å) and 5.6 Zn–O (2.13 Å) bonds per nm², for the two new faces together.", "The slab is bare and stoichiometric. A learned potential (PET-OMat) chose its cut and starting positions, from which r²SCAN relaxed it, with its middle held. A reconstruction may have been missed.", "The remaining notes are on the crystal's structure and ground state.", "The gap in r²SCAN is typically 20 to 30% too narrow, by our tests."], "structure": {"cell": {"a": 5.965, "b": 8.44, "c": 2.987}, "sites": [["Mg", "2a", 0, 0, 0], ["Mg", "4f", 0.25, 0.25, 0.5], ["Zn", "2b", 0.5, 0, 0], ["O", "4h", 0.2452, 0, 0.5], ["O", "4i", 0, 0.2473, 0]], "relaxed_in": "r²SCAN", "starting_structure": "a calculated one from the Alexandria database", "slab": {"atoms": 64, "thickness_A": 16.9, "surface_cell": {"a": 5.97, "b": 5.97, "gamma": 90.0}}}, "values": {"surface_energy_J_per_m2": 1.02, "ionisation_energy_eV": 5.32, "electron_affinity_eV": 1.11, "ionisation_energy_hse06_eV": 6.07, "electron_affinity_hse06_eV": 0.78, "gap_at_face_eV": 3.38, "filled_surface_states_above_valence_top_eV": 0.26, "empty_surface_states_below_conduction_bottom_eV": 0.57, "tensile_surface_stress_averaged_over_directions_N_per_m": 3.7, "outer_atoms_move_out_from_slab_middle_A": {"O": 0.02, "Mg": -0.02, "Zn": -0.02}}, "ground_state": {"method": "r²SCAN", "program": "dft", "energy_above_hull_meV_per_atom": 24, "magnetic_order": "none"}, "run_times": {"this_property": ["The learned potential PET-OMat, first guess at the structure, which DFT may not use (8 atoms): 14 s on 4 vCPUs (Intel Xeon).", "The learned potential PET-OMat, screening and relaxations of candidate slabs, 3 runs (at most 128 atoms): from 26 s (1 face) to 1.9 min (13 faces) on 16 vCPUs, summing to 3.0 min.", "r²SCAN single point, 8 runs: from 5 s (8 atoms, 168 k-points) to 34 s (40 atoms, 28 k-points, cell with vacuum) on 4 vCPUs (AMD EPYC), summing to 2.1 min.", "r²SCAN single point, 5 runs (cell with vacuum): from 14 s (40 atoms, 16 k-points) to 40 s (88 atoms, 12 k-points) on 16 vCPUs (AMD EPYC), summing to 1.8 min.", "r²SCAN relaxation in a fixed cell, 6 runs (cell with vacuum): from 6 s (24 atoms, 18 k-points, 4 steps) to 26 s (88 atoms, 6 k-points, 4 steps) on 16 vCPUs (AMD EPYC), summing to 93 s.", "r²SCAN single point with band energies, 3 runs (cell with vacuum): from 27 s (40 atoms, 28 k-points, bands at 43 k-points) to 76 s (88 atoms, 12 k-points, bands at 29 k-points) on 16 vCPUs (AMD EPYC), summing to 2.4 min.", "r²SCAN single point with band energies, 2 runs (8 atoms, bands at 1 k-point): 5 s (105 k-points) and 5 s (96 k-points) on 4 vCPUs (AMD EPYC).", "HSE06 single point with band energies (8 atoms, 105 k-points, bands at 4 k-points): 9 s on 16 vCPUs (AMD EPYC).", "HSE06 single point, 3 runs (cell with vacuum): from 60 s (24 atoms, 15 k-points) to 12 min (56 atoms, 6 k-points) on 16 vCPUs (AMD EPYC), summing to 16 min.", "Together these used 6.8 vCPU-hours.", "These runs were for 3 cuts of its faces together."]}}